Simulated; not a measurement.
{"formula": "CsDyVBr6", "space_group": "P312", "property": "band gap", "method": {"name": "HSE06, without phonons or spin–orbit coupling", "program": "our DFT code", "known_error": "In our tests on 44 magnetic insulators of 3d metals, HSE06 missed the measured gap, mostly an edge of absorption, by 0.7 eV on average, and was usually too wide."}, "notes": ["The least direct gap is taken within one spin.", "HSE06's band edges were sought on its k-mesh, at points where the ground state's bands lie at or near their edges, and where its own levels pointed to a narrower gap. So a place that symmetry doesn't fix is usually taken from those bands, and is only rough.", "Real 4f levels can lie within the gap, and absorb light below it.", "Excitations within a partly filled d shell can absorb light far below this gap.", "Coordinates of k are in the reciprocal axes of the conventional cell.", "The remaining notes are on the crystal's structure and ground state.", "Dy is calculated as trivalent, with its 4f electrons held in the core, so their moment and levels are left out. Its PAW file is pslibrary's, regenerated with an added f projector that was set by agreement with VASP.", "r²SCAN+U+rVV10 can choose the wrong magnetic order, or give one to a crystal that really has none."], "caution": "The crystal's structure or ground state is in some doubt; see the notes after the results.", "structure": {"cell": {"a": 6.945, "c": 8.193}, "sites": [["Cs", "1a", 0, 0, 0], ["Dy", "1d", "1/3", "2/3", 0.5], ["V", "1f", "2/3", "1/3", 0.5], ["Br", "6l", 0.3681, 0.0141, 0.3086]], "relaxed_in": "r²SCAN+U+rVV10 (U = 1 eV on V)", "starting_structure": "a calculated one from the Alexandria database"}, "values": {"band_gap_eV": 4.09, "gap_type": "between opposite spins", "valence_top_at": "M", "conduction_bottom_at": "near k = (0.33, 0.33, 0.38)", "least_direct_gap_eV": 4.21, "least_direct_gap_at": "M", "sizes_of_the_largest_moments_within_atomic_spheres_μB": {"V": 2.6}}, "ground_state": {"method": "r²SCAN+U+rVV10", "program": "our DFT code", "energy_above_hull_meV_per_atom": 53, "band_gap_eV": 3.17, "magnetic_order_without_4f_moments": "ferromagnetic", "kind_of_order_is_decided_in_this_method": false}, "notes_on_the_results": {"notes": ["The valence top is in the majority spin, and the conduction bottom in the other.", "The remaining notes are on the crystal's structure and ground state.", "The magnetic order is undecided, since the lowest states are too close to rank with confidence."]}, "run_times": {"this_property": ["Our DFT code, HSE06 single point with band energies (9 atoms, 3×3×3 k-mesh, bands at 5 k-points, spin-polarised): 4.2 min on 16 vCPUs (Intel Xeon)."]}}